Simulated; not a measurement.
{"formula": "V5Ru6Pt", "space_group": "Immm", "property": "orbital make-up of the electronic states", "method": {"name": "r²SCAN, with Löwdin's projections of the states", "program": "our DFT code", "known_error": "In our tests on 61 crystals, our DFT code and VASP agreed within 0.05 eV on a centre and 1 point on a share nine times in ten, but another choice of orbitals often changes a share by 10 to 60% of itself, and typically moves a centre by 0.1 eV, or by 0.3 for an early metal's d and 0.7 for a metal's p."}, "notes": ["Our DFT code projects the states on free atoms' orbitals, made orthogonal by Löwdin's method, and our own script averages over energy, so counts and shares are approximate.", "A shell's centre is the mean energy of the middle 80% of its filled states, over all its element's atoms, and its marks are the means around their 10% and 90% points. Its count includes its share of the bonds, so a formally empty shell has one too.", "Energies are from the Fermi level, and states are counted down to −12 eV, or −17 for V 3d. A shell may have gaps between its marks, so its centre is a mean and needn't be a level. Weight in a distant band can pull a mark far out, and the centre too.", "Densities of states are of both spins, and are converged to about 5%, except beside narrow peaks and in dips. Those at the Fermi level are averaged over about 0.1 eV, so beside a steep edge they take in its tail.", "The rest of the states lies in shells that aren't named, such as most elements' outer s, or in no orbital, as between the atoms. Most metals' empty p shells aren't projected on, so their neighbours' counts and shares take in part of that weight.", "These states are calculated without spin–orbit coupling, which would split Pt 5d."], "values": {"filled_shells": {"V 3d": {"electrons_per_atom": 3.8, "centre_eV": -2.67, "lower_mark_eV": -5.0, "upper_mark_eV": -0.5}, "Ru 4d": {"electrons_per_atom": 7.3, "centre_eV": -3.21, "lower_mark_eV": -5.3, "upper_mark_eV": -1.1}, "Pt 5d": {"electrons_per_atom": 8.8, "centre_eV": -4.31, "lower_mark_eV": -5.8, "upper_mark_eV": -1.4}}, "states_at_the_fermi_level_per_eV_per_atom": 0.76, "mean_states_per_eV_per_atom_in_ranges_from_the_fermi_level": {"−1.5 to 0 eV": 0.8, "−0.3 to 0 eV": 0.8, "0 to 0.3 eV": 1.01, "0 to 1.5 eV": 1.51}, "shares_at_the_fermi_level_percent": {"V 3d": 49, "Ru 4d": 36, "Pt 5d": 6, "the rest": 9}, "states_at_the_fermi_level_per_eV_per_atom_of_its_element": {"V 3d": 0.89, "Ru 4d": 0.55, "Pt 5d": 0.54}}, "structure": {"cell": {"a": 4.087, "b": 6.54, "c": 12.195}, "sites": [["V", "2a", 0, 0, 0], ["V", "4i", 0, 0, 0.3552], ["V", "4j", 0.5, 0, 0.1828], ["Ru", "4h", 0, 0.2833, 0.5], ["Ru", "8l", 0, 0.227, 0.1703], ["Pt", "2d", 0.5, 0, 0.5]], "relaxed_in": "r²SCAN", "starting_structure": "a calculated one from the Alexandria database"}, "ground_state": {"method": "r²SCAN", "program": "our DFT code", "energy_above_hull_meV_per_atom": 71, "magnetic_order": "none"}, "notes_on_the_results": {"notes": ["Within 1.5 eV of the Fermi level the density of states, per eV and atom and averaged over about 0.1 eV, is highest (2.06) at +1.20 eV. Within 1.5 eV of the Fermi level it is lowest (0.51) at −0.50 eV."]}, "run_times": {"this_property": ["Our DFT code, r²SCAN single point with density of states (12 atoms, 9×9×9 k-mesh, 17×17×17 k-mesh for the density of states): 72 s on 16 vCPUs (AMD EPYC)."]}}